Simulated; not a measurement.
{"formula": "HfTiSbAs", "space_group": "P6_3mc", "property": "electric field gradients and quadrupole couplings", "method": {"name": "r²SCAN", "program": "dft", "known_error": "In our tests on 74 crystals, 83 quadrupole couplings of various elements lay typically 10% from the measured ones, and within 25% four times in five, though small ones can be far off."}, "notes": ["The gradients are for atoms at rest. Vzz is the tensor's principal value of largest size. A coupling is the size of eQVzz/h, for the isotope's tabulated quadrupole moment Q (Stone, IAEA, INDC(NDS)-0833, 2021).", "Spin–orbit coupling is left out, which can move the gradients at and beside Hf and Sb. In our tests it moved some heavy elements' by next to nothing, and Bi's in Bi₂Se₃ by over half."], "caution": "Some of these results are doubtful; see the notes after them.", "values": {"sites": {"Hf": {"Vzz_1e21_V_per_m2": -5.08, "asymmetry": 0.0, "isotope": "177Hf", "quadrupole_coupling_size_MHz": 414, "highest_NQR_line_MHz": 88.7}, "Ti": {"Vzz_1e21_V_per_m2": -1.41, "asymmetry": 0.0, "isotope": "49Ti", "quadrupole_coupling_size_MHz": 8.44, "highest_NQR_line_MHz": 1.81}, "Sb": {"Vzz_1e21_V_per_m2": -4.19, "asymmetry": 0.0, "isotope": "121Sb", "quadrupole_coupling_size_MHz": 55.1, "highest_NQR_line_MHz": 16.5}, "As": {"Vzz_1e21_V_per_m2": 2.09, "asymmetry": 0.0, "Vzz_axis": "along c", "isotope": "75As", "quadrupole_coupling_size_MHz": 15.7, "highest_NQR_line_MHz": 7.85}}}, "structure": {"cell": {"a": 3.829, "c": 12.86}, "sites": [["Hf", "2b", "1/3", "2/3", 0], ["Ti", "2b", "1/3", "2/3", 0.2859], ["Sb", "2b", "1/3", "2/3", 0.6485], ["As", "2a", 0, 0, 0.3859]], "relaxed_in": "r²SCAN", "starting_structure": "a calculated one from the Open Quantum Materials Database"}, "ground_state": {"method": "r²SCAN", "program": "dft", "energy_above_hull_meV_per_atom": 0, "magnetic_order": "none"}, "notes_on_the_results": {"notes": ["By Löwdin's projections, As's p orbital along the axis of Vzz holds 1.30 electrons, and the two across it 1.31 each on average. These counts move charge from anions to cations, so they compare only between sites with like neighbours, and to about 0.03 electron. In our tests an imbalance of under 0.2 electron followed the gradient poorly.", "At Hf, Ti and Sb, a coarser mesh of k-points may change the gradient by up to a quarter, or by 0.04 × 10²¹ V/m² where it is small."]}, "run_times": {"this_property": ["r²SCAN single point with electric field gradients (8 atoms, 3,087 k-points): 20 s on 16 vCPUs (AMD EPYC).", "r²SCAN single point with electric field gradients (8 atoms, 1,445 k-points): 36 s on 4 vCPUs (AMD EPYC).", "r²SCAN single point (8 atoms, 676 k-points): 47 s on 4 vCPUs (AMD EPYC).", "Together these used 11 vCPU-minutes."]}}